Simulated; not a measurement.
{"material": "amorphous Ge₀.₇Al₀.₃O₁.₈₅ on 4H-SiC", "family": "amorphous insulators on GaN and silicon carbide", "design": {"channel": "4H-SiC", "host": "Ge", "guest": "Al", "share": 0.3, "nitrogen": 0}, "what": "one periodic stack of amorphous Ge₀.₇Al₀.₃O₁.₈₅ and 4H-SiC(0001), with two interfaces", "formula": "Al12C120Ge28H24O86Si120", "method": "Quenched from the melt with the learned potential PET-MAD, and partly relaxed in r²SCAN with the channel's inner planes held. The barriers use this stack's line-up, HSE06 edges for the channel, and dielectric-dependent PBE0 edges for the vibrating glass. The channel is two mirrored halves, whose backs are capped with hydrogen and face each other across a gap.", "check_against_measurements": {"summary": "Barriers for holes were compared with 18 photoemission values from three groups, mostly of simple oxides on GaN. A change of insulator within one group's values was 0.63 eV off, against 1.03 eV for predicting no change, but among the metal oxides alone it was hardly better than predicting no change. Barriers for electrons failed the same check (1.6 eV off, no better than no change), and oxynitrides, the interface's own dipole and the other properties are unchecked.", "properties": {"barrier for holes": {"bar": "missed, with an error in a change of 0.63 eV, where 0.5 was allowed and predicting no change gives 1.03", "least_change_taken_as_resolved": "0.65 eV"}}, "failed": {"barrier for electrons": "an error in a change of 1.63 eV, against a bar of 0.50 and 1.60 for predicting no change"}}, "known_limit": "Against 12 measured cases on GaN and SiC, ten of this method's conduction edges were within about 0.8 eV, as often high as low. MgO's was about 3 eV too low, and that of an oxide of Al and Ti 1.5 eV too high. So a change in the barrier for electrons between insulators was no better than predicting none.", "caveats": ["By our own rule, a cell is partly crystallised if its cations' strongest Bragg peak is over half a perfect crystal's. Glassy ones have 0.15 to 0.4 of it, and some lie between.", "The hybrid's gaps of these glasses can miss those of real films by about 2 eV either way. Silica's is 9.9 eV against a measured 8.9 (Afanas'ev and Stesmans, 2000), and MgO's barriers on GaN are 2.3 eV for holes and 0.1 for electrons, against a measured 1.2 and 2.8 (Supardan and colleagues, 2019)."], "quench_ps": 14.1, "partly_crystallised": false, "strongest_bragg_peak_of_the_cations": 0.236, "barriers_ev": {"electrons": 0.054, "holes": 3.567}, "r2scan_gap_at_one_k_point_ev": 1.687, "largest_force_left_ev_angstrom": 0.068, "structure_from_learned_potential": {"lattice_angstrom": [[9.228, 5.328, 0.0], [-9.228, 5.328, 0.0], [0.0, 0.0, 47.217]], "sites_fractional": [["Si", 0.0003, 0.5025, 0.5805], ["Si", 0.1708, 0.8409, 0.5803], ["Si", 0.0061, 0.0035, 0.5808], ["Si", 0.1655, 0.3387, 0.5816], ["Si", 0.3368, 0.6732, 0.5814], ["Si", 0.3343, 0.1697, 0.5788], ["Si", 0.5014, 0.503, 0.5796], ["Si", 0.6719, 0.8388, 0.5814], ["Si", 0.5018, 0.0043, 0.5801], ["Si", 0.6636, 0.3319, 0.5799], ["Si", 0.8336, 0.6687, 0.5802], ["Si", 0.8328, 0.1715, 0.5799], ["C", 0.1683, 0.6708, 0.5681], ["C", 0.3353, 0.0034, 0.5661], ["C", 0.1676, 0.1727, 0.5673], ["C", 0.3327, 0.5041, 0.5679], ["C", 0.5031, 0.8365, 0.5677], ["C", 0.5012, 0.3361, 0.5658], ["C", 0.6683, 0.6712, 0.5671], ["C", 0.838, 0.0047, 0.568], ["C", 0.6673, 0.1692, 0.5659], ["C", 0.8329, 0.5006, 0.5676], ["C", 0.0015, 0.8355, 0.5669], ["C", 0.0011, 0.3371, 0.567], ["Si", 0.1671, 0.6674, 0.5276], ["Si", 0.3338, 0.0005, 0.5268], ["Si", 0.1665, 0.168, 0.5273], ["Si", 0.3328, 0.5005, 0.5276], ["Si", 0.5005, 0.8335, 0.5275], ["Si", 0.5003, 0.3335, 0.5266], ["Si", 0.6669, 0.6677, 0.5272], ["Si", 0.8341, 0.0006, 0.5276], ["Si", 0.6665, 0.1671, 0.5267], ["Si", 0.8331, 0.4997, 0.5273], ["Si", 0.0002, 0.8337, 0.5272], ["Si", 0.0003, 0.3339, 0.5272], ["C", 0.1667, 0.5, 0.5138], ["C", 0.3333, 0.8333, 0.5138], ["C", 0.1667, 1.0, 0.5138], ["C", 0.3333, 0.3333, 0.5138], ["C", 0.5, 0.6667, 0.5138], ["C", 0.5, 0.1667, 0.5138], ["C", 0.6667, 0.5, 0.5138], ["C", 0.8333, 0.8333, 0.5138], ["C", 0.6667, 1.0, 0.5138], ["C", 0.8333, 0.3333, 0.5138], ["C", 0.0, 0.6667, 0.5138], ["C", 0.0, 0.1667, 0.5138], ["Si", 0.1667, 0.5, 0.4737], ["Si", 0.3333, 0.8333, 0.4737], ["Si", 0.1667, 1.0, 0.4737], ["Si", 0.3333, 0.3333, 0.4737], ["Si", 0.5, 0.6667, 0.4737], ["Si", 0.5, 0.1667, 0.4737], ["Si", 0.6667, 0.5, 0.4737], ["Si", 0.8333, 0.8333, 0.4737], ["Si", 0.6667, 1.0, 0.4737], ["Si", 0.8333, 0.3333, 0.4737], ["Si", 0.0, 0.6667, 0.4737], ["Si", 0.0, 0.1667, 0.4737], ["C", 0.1667, 0.6667, 0.4604], ["C", 0.3333, 0.0, 0.4604], ["C", 0.1667, 0.1667, 0.4604], ["C", 0.3333, 0.5, 0.4604], ["C", 0.5, 0.8333, 0.4604], ["C", 0.5, 0.3333, 0.4604], ["C", 0.6667, 0.6667, 0.4604], ["C", 0.8333, 0.0, 0.4604], ["C", 0.6667, 0.1667, 0.4604], ["C", 0.8333, 0.5, 0.4604], ["C", 0.0, 0.8333, 0.4604], ["C", 0.0, 0.3333, 0.4604], ["Si", 0.1667, 0.6667, 0.4204], ["Si", 0.3333, 0.0, 0.4204], ["Si", 0.1667, 0.1667, 0.4204], ["Si", 0.3333, 0.5, 0.4204], ["Si", 0.5, 0.8333, 0.4204], ["Si", 0.5, 0.3333, 0.4204], ["Si", 0.6667, 0.6667, 0.4204], ["Si", 0.8333, 0.0, 0.4204], ["Si", 0.6667, 0.1667, 0.4204], ["Si", 0.8333, 0.5, 0.4204], ["Si", 0.0, 0.8333, 0.4204], ["Si", 0.0, 0.3333, 0.4204], ["C", 1.0, 0.5, 0.4072], ["C", 0.1667, 0.8333, 0.4072], ["C", 0.0, 0.0, 0.4072], ["C", 0.1667, 0.3333, 0.4072], ["C", 0.3333, 0.6667, 0.4072], ["C", 0.3333, 0.1667, 0.4072], ["C", 0.5, 0.5, 0.4072], ["C", 0.6667, 0.8333, 0.4072], ["C", 0.5, 1.0, 0.4072], ["C", 0.6667, 0.3333, 0.4072], ["C", 0.8333, 0.6667, 0.4072], ["C", 0.8333, 0.1667, 0.4072], ["Si", 1.0, 0.5, 0.3671], ["Si", 0.1667, 0.8333, 0.3671], ["Si", 0.0, 0.0, 0.3671], ["Si", 0.1667, 0.3333, 0.3671], ["Si", 0.3333, 0.6667, 0.3671], ["Si", 0.3333, 0.1667, 0.3671], ["Si", 0.5, 0.5, 0.3671], ["Si", 0.6667, 0.8333, 0.3671], ["Si", 0.5, 1.0, 0.3671], ["Si", 0.6667, 0.3333, 0.3671], ["Si", 0.8333, 0.6667, 0.3671], ["Si", 0.8333, 0.1667, 0.3671], ["C", 0.1667, 0.6667, 0.3537], ["C", 0.3333, 0.0, 0.3537], ["C", 0.1667, 0.1667, 0.3537], ["C", 0.3333, 0.5, 0.3537], ["C", 0.5, 0.8333, 0.3537], ["C", 0.5, 0.3333, 0.3537], ["C", 0.6667, 0.6667, 0.3537], ["C", 0.8333, 0.0, 0.3537], ["C", 0.6667, 0.1667, 0.3537], ["C", 0.8333, 0.5, 0.3537], ["C", 0.0, 0.8333, 0.3537], ["C", 0.0, 0.3333, 0.3537], ["H", 0.1667, 0.6667, 0.3311], ["H", 0.3333, 0.0, 0.3311], ["H", 0.1667, 0.1667, 0.3311], ["H", 0.3333, 0.5, 0.3311], ["H", 0.5, 0.8333, 0.3311], ["H", 0.5, 0.3333, 0.3311], ["H", 0.6667, 0.6667, 0.3311], ["H", 0.8333, 0.0, 0.3311], ["H", 0.6667, 0.1667, 0.3311], ["H", 0.8333, 0.5, 0.3311], ["H", 0.0, 0.8333, 0.3311], ["H", 0.0, 0.3333, 0.3311], ["Si", 0.0035, 0.5121, 0.9984], ["Si", 0.1677, 0.8388, 0.0019], ["Si", 0.9999, 0.002, 0.0001], ["Si", 0.1644, 0.3364, 0.9989], ["Si", 0.3321, 0.6703, 0.9999], ["Si", 0.3337, 0.1692, 0.0011], ["Si", 0.4971, 0.4976, 0.0016], ["Si", 0.6685, 0.8346, 0.001], ["Si", 0.4987, 0.0031, 0.9988], ["Si", 0.6639, 0.3331, 0.9993], ["Si", 0.8277, 0.6678, 0.9978], ["Si", 0.8311, 0.1654, 0.9988], ["C", 0.1679, 0.6713, 0.0142], ["C", 0.334, 0.0043, 0.0143], ["C", 0.1671, 0.1708, 0.0128], ["C", 0.3313, 0.5017, 0.0128], ["C", 0.5004, 0.836, 0.0125], ["C", 0.4992, 0.3336, 0.0142], ["C", 0.6632, 0.6656, 0.0138], ["C", 0.8333, 0.0016, 0.0143], ["C", 0.6662, 0.1683, 0.0126], ["C", 0.8319, 0.5021, 0.0116], ["C", 0.9967, 0.8327, 0.0129], ["C", 0.9985, 0.3383, 0.0114], ["Si", 0.1667, 0.6671, 0.0536], ["Si", 0.3338, 0.0009, 0.0537], ["Si", 0.1666, 0.1675, 0.0531], ["Si", 0.3327, 0.5003, 0.0531], ["Si", 0.5001, 0.8341, 0.0529], ["Si", 0.5001, 0.3332, 0.0537], ["Si", 0.6665, 0.6666, 0.0534], ["Si", 0.8332, 0.0003, 0.0534], ["Si", 0.6667, 0.1669, 0.0527], ["Si", 0.8333, 0.5005, 0.0524], ["Si", 0.9987, 0.8327, 0.0529], ["Si", 0.9995, 0.3343, 0.0523], ["C", 0.1667, 0.5, 0.0665], ["C", 0.3333, 0.8333, 0.0665], ["C", 0.1667, 1.0, 0.0665], ["C", 0.3333, 0.3333, 0.0665], ["C", 0.5, 0.6667, 0.0665], ["C", 0.5, 0.1667, 0.0665], ["C", 0.6667, 0.5, 0.0665], ["C", 0.8333, 0.8333, 0.0665], ["C", 0.6667, 1.0, 0.0665], ["C", 0.8333, 0.3333, 0.0665], ["C", 0.0, 0.6667, 0.0665], ["C", 0.0, 0.1667, 0.0665], ["Si", 0.1667, 0.5, 0.1066], ["Si", 0.3333, 0.8333, 0.1066], ["Si", 0.1667, 1.0, 0.1066], ["Si", 0.3333, 0.3333, 0.1066], ["Si", 0.5, 0.6667, 0.1066], ["Si", 0.5, 0.1667, 0.1066], ["Si", 0.6667, 0.5, 0.1066], ["Si", 0.8333, 0.8333, 0.1066], ["Si", 0.6667, 1.0, 0.1066], ["Si", 0.8333, 0.3333, 0.1066], ["Si", 0.0, 0.6667, 0.1066], ["Si", 0.0, 0.1667, 0.1066], ["C", 0.1667, 0.6667, 0.12], ["C", 0.3333, 0.0, 0.12], ["C", 0.1667, 0.1667, 0.12], ["C", 0.3333, 0.5, 0.12], ["C", 0.5, 0.8333, 0.12], ["C", 0.5, 0.3333, 0.12], ["C", 0.6667, 0.6667, 0.12], ["C", 0.8333, 0.0, 0.12], ["C", 0.6667, 0.1667, 0.12], ["C", 0.8333, 0.5, 0.12], ["C", 0.0, 0.8333, 0.12], ["C", 0.0, 0.3333, 0.12], ["Si", 0.1667, 0.6667, 0.16], ["Si", 0.3333, 0.0, 0.16], ["Si", 0.1667, 0.1667, 0.16], ["Si", 0.3333, 0.5, 0.16], ["Si", 0.5, 0.8333, 0.16], ["Si", 0.5, 0.3333, 0.16], ["Si", 0.6667, 0.6667, 0.16], ["Si", 0.8333, 0.0, 0.16], ["Si", 0.6667, 0.1667, 0.16], ["Si", 0.8333, 0.5, 0.16], ["Si", 0.0, 0.8333, 0.16], ["Si", 0.0, 0.3333, 0.16], ["C", 1.0, 0.5, 0.1732], ["C", 0.1667, 0.8333, 0.1732], ["C", 0.0, 0.0, 0.1732], ["C", 0.1667, 0.3333, 0.1732], ["C", 0.3333, 0.6667, 0.1732], ["C", 0.3333, 0.1667, 0.1732], ["C", 0.5, 0.5, 0.1732], ["C", 0.6667, 0.8333, 0.1732], ["C", 0.5, 1.0, 0.1732], ["C", 0.6667, 0.3333, 0.1732], ["C", 0.8333, 0.6667, 0.1732], ["C", 0.8333, 0.1667, 0.1732], ["Si", 1.0, 0.5, 0.2133], ["Si", 0.1667, 0.8333, 0.2133], ["Si", 0.0, 0.0, 0.2133], ["Si", 0.1667, 0.3333, 0.2133], ["Si", 0.3333, 0.6667, 0.2133], ["Si", 0.3333, 0.1667, 0.2133], ["Si", 0.5, 0.5, 0.2133], ["Si", 0.6667, 0.8333, 0.2133], ["Si", 0.5, 1.0, 0.2133], ["Si", 0.6667, 0.3333, 0.2133], ["Si", 0.8333, 0.6667, 0.2133], ["Si", 0.8333, 0.1667, 0.2133], ["C", 0.1667, 0.6667, 0.2267], ["C", 0.3333, 0.0, 0.2267], ["C", 0.1667, 0.1667, 0.2267], ["C", 0.3333, 0.5, 0.2267], ["C", 0.5, 0.8333, 0.2267], ["C", 0.5, 0.3333, 0.2267], ["C", 0.6667, 0.6667, 0.2267], ["C", 0.8333, 0.0, 0.2267], ["C", 0.6667, 0.1667, 0.2267], ["C", 0.8333, 0.5, 0.2267], ["C", 0.0, 0.8333, 0.2267], ["C", 0.0, 0.3333, 0.2267], ["H", 0.1667, 0.6667, 0.2493], ["H", 0.3333, 0.0, 0.2493], ["H", 0.1667, 0.1667, 0.2493], ["H", 0.3333, 0.5, 0.2493], ["H", 0.5, 0.8333, 0.2493], ["H", 0.5, 0.3333, 0.2493], ["H", 0.6667, 0.6667, 0.2493], ["H", 0.8333, 0.0, 0.2493], ["H", 0.6667, 0.1667, 0.2493], ["H", 0.8333, 0.5, 0.2493], ["H", 0.0, 0.8333, 0.2493], ["H", 0.0, 0.3333, 0.2493], ["O", 0.5486, 0.6989, 0.923], ["Ge", 0.9682, 0.4134, 0.8995], ["Ge", 0.7346, 0.887, 0.6513], ["O", 0.4619, 0.8257, 0.8745], ["Al", 0.6666, 0.6647, 0.8477], ["O", 0.4952, 0.5728, 0.8679], ["O", 0.0078, 0.243, 0.7633], ["O", 0.8057, 0.3525, 0.7529], ["O", 0.9083, 0.0185, 0.6633], ["O", 0.0, 0.4994, 0.6156], ["O", 0.2788, 0.454, 0.783], ["O", 0.6308, 0.7171, 0.8162], ["O", 0.4299, 0.1558, 0.9188], ["Al", 0.132, 0.2788, 0.7908], ["Al", 0.3674, 0.384, 0.8779], ["O", 0.5402, 0.0154, 0.7169], ["Ge", 0.1349, 0.9609, 0.6374], ["O", 0.033, 0.2778, 0.8219], ["Ge", 0.1385, 0.1909, 0.843], ["Ge", 0.7227, 0.4096, 0.7779], ["O", 0.9991, 0.271, 0.9109], ["Ge", 0.1881, 0.6911, 0.9461], ["O", 0.3457, 0.1718, 0.9653], ["O", 0.684, 0.8456, 0.6157], ["O", 0.4736, 0.6876, 0.6698], ["O", 0.1734, 0.5592, 0.6634], ["O", 0.3562, 0.7739, 0.7802], ["Ge", 0.7013, 0.4713, 0.8909], ["O", 0.3131, 0.6613, 0.7172], ["O", 0.1918, 0.1727, 0.8091], ["Al", 0.7084, 0.8771, 0.7982], ["Al", 0.841, 0.9974, 0.9511], ["Al", 0.5198, 0.0091, 0.6805], ["O", 0.4985, 0.4854, 0.9662], ["O", 0.7454, 0.0934, 0.8757], ["O", 0.8248, 0.1413, 0.9649], ["O", 0.5146, 0.0153, 0.614], ["O", 0.4212, 0.0455, 0.7883], ["O", 0.9311, 0.2941, 0.6636], ["Ge", 0.5968, 0.0845, 0.7941], ["Ge", 0.9266, 0.7602, 0.7822], ["Al", 0.4806, 0.331, 0.6282], ["O", 0.8009, 0.6641, 0.9639], ["O", 0.5302, 0.3492, 0.8758], ["O", 0.2154, 0.3744, 0.8597], ["Ge", 0.5005, 0.3735, 0.73], ["Ge", 0.2705, 0.8793, 0.7775], ["Al", 0.1078, 0.4384, 0.842], ["O", 0.2699, 0.8347, 0.9215], ["O", 0.3521, 0.2061, 0.72], ["O", 0.0892, 0.5533, 0.7661], ["O", 0.6715, 0.9938, 0.7702], ["O", 0.1066, 0.8295, 0.7952], ["O", 0.8148, 0.5082, 0.6635], ["O", 0.3189, 0.3797, 0.9143], ["O", 0.4841, 0.0047, 0.965], ["Ge", 0.5386, 0.7295, 0.8887], ["Ge", 0.1414, 0.58, 0.7019], ["O", 0.8376, 0.1126, 0.7161], ["O", 0.8138, 0.5792, 0.7952], ["Ge", 0.9459, 0.165, 0.6855], ["O", 0.832, 0.6637, 0.6141], ["O", 0.2439, 0.9006, 0.7419], ["O", 0.1866, 0.8614, 0.6146], ["O", 0.7727, 0.6045, 0.8654], ["Ge", 0.6713, 0.9851, 0.7309], ["O", 0.6279, 0.8062, 0.7232], ["Ge", 0.8476, 0.6766, 0.6507], ["Ge", 0.0773, 0.8232, 0.7247], ["Ge", 0.347, 0.72, 0.6517], ["Al", 0.4165, 0.1595, 0.8801], ["O", 0.6448, 0.3261, 0.9647], ["O", 0.0667, 0.9689, 0.7109], ["O", 0.9946, 0.0067, 0.9662], ["O", 0.807, 0.4096, 0.908], ["O", 0.1528, 0.3465, 0.6171], ["O", 0.3545, 0.8708, 0.6667], ["Ge", 0.6496, 0.3714, 0.677], ["Ge", 0.982, 0.3803, 0.7511], ["O", 0.1324, 0.2425, 0.6917], ["O", 0.2504, 0.0845, 0.6632], ["O", 0.336, 0.1751, 0.6131], ["O", 0.1665, 0.3401, 0.9642], ["O", 0.8526, 0.9634, 0.9161], ["O", 0.3197, 0.668, 0.9652], ["Ge", 0.1693, 0.3779, 0.9289], ["O", 0.0244, 0.5521, 0.9642], ["O", 0.0689, 0.6918, 0.7014], ["O", 0.0249, 0.0028, 0.6152], ["O", 0.6386, 0.3094, 0.615], ["O", 0.6496, 0.9889, 0.6598], ["O", 0.5001, 0.3709, 0.6636], ["O", 0.3375, 0.6767, 0.6163], ["O", 0.7266, 0.728, 0.6644], ["Ge", 0.2393, 0.5905, 0.7888], ["O", 0.4592, 0.5045, 0.719], ["O", 0.7122, 0.8244, 0.8698], ["O", 0.1981, 0.5978, 0.8238], ["O", 0.9817, 0.0424, 0.8577], ["O", 0.4782, 0.0763, 0.8575], ["O", 0.186, 0.8508, 0.9673], ["O", 0.5002, 0.4882, 0.6133], ["Al", 0.3429, 0.9928, 0.9441], ["O", 0.6867, 0.831, 0.9661], ["Ge", 0.8474, 0.0059, 0.8819], ["Ge", 0.5013, 0.32, 0.945], ["Al", 0.6644, 0.1515, 0.6321], ["O", 0.6882, 0.2675, 0.8029], ["O", 0.9894, 0.4526, 0.8647], ["Ge", 0.5785, 0.9933, 0.8583], ["O", 0.1458, 0.5353, 0.9188], ["O", 0.8686, 0.8864, 0.7866], ["O", 0.8242, 0.1856, 0.6141], ["O", 0.5559, 0.3862, 0.7653], ["O", 0.024, 0.4081, 0.7143], ["O", 0.6125, 0.1929, 0.6662], ["O", 0.2741, 0.185, 0.868], ["Al", 0.6431, 0.6486, 0.9473], ["Ge", 0.4727, 0.6627, 0.7072], ["O", 0.019, 0.8143, 0.6591], ["Ge", 0.2064, 0.1291, 0.6963], ["Ge", 0.0529, 0.4037, 0.6378], ["O", 0.6551, 0.3918, 0.7131], ["O", 0.6156, 0.4861, 0.9227], ["O", 0.9241, 0.728, 0.7457], ["O", 0.6316, 0.984, 0.8212]]}, "structure_after_r2scan": {"lattice_angstrom": [[9.228, 5.328, 0.0], [-9.228, 5.328, 0.0], [0.0, 0.0, 47.217]], "sites_fractional": [["Si", 0.9997, 0.4988, 0.5804], ["Si", 0.1701, 0.8359, 0.58], ["Si", 0.0056, 0.9981, 0.581], ["Si", 0.164, 0.3319, 0.5808], ["Si", 0.3349, 0.6665, 0.5815], ["Si", 0.3331, 0.166, 0.5789], ["Si", 0.5002, 0.5003, 0.5798], ["Si", 0.6711, 0.8342, 0.5819], ["Si", 0.5008, 0.9983, 0.5802], ["Si", 0.6624, 0.3312, 0.5787], ["Si", 0.8331, 0.6643, 0.5798], ["Si", 0.8342, 0.1701, 0.5794], ["C", 0.1676, 0.6666, 0.5682], ["C", 0.3356, 0.0002, 0.5665], ["C", 0.1662, 0.1671, 0.5671], ["C", 0.3316, 0.4992, 0.5678], ["C", 0.502, 0.8316, 0.5681], ["C", 0.4996, 0.3337, 0.5657], ["C", 0.6679, 0.6679, 0.5673], ["C", 0.8373, 0.0021, 0.5687], ["C", 0.6666, 0.1663, 0.5663], ["C", 0.8327, 0.4974, 0.5673], ["C", 0.0006, 0.8312, 0.5669], ["C", 0.0007, 0.3341, 0.5667], ["Si", 0.1669, 0.6666, 0.5275], ["Si", 0.3339, 1.0, 0.5268], ["Si", 0.1663, 0.1669, 0.5271], ["Si", 0.3326, 0.4997, 0.5274], ["Si", 0.5002, 0.8325, 0.5276], ["Si", 0.4999, 0.3333, 0.5264], ["Si", 0.6667, 0.6671, 0.5273], ["Si", 0.8342, 0.0002, 0.5276], ["Si", 0.6664, 0.1665, 0.5267], ["Si", 0.8332, 0.4993, 0.527], ["Si", 0.0, 0.833, 0.5271], ["Si", 0.0002, 0.3334, 0.5269], ["C", 0.1667, 0.5, 0.5138], ["C", 0.3333, 0.8333, 0.5138], ["C", 0.1667, 1.0, 0.5138], ["C", 0.3333, 0.3333, 0.5138], ["C", 0.5, 0.6667, 0.5138], ["C", 0.5, 0.1667, 0.5138], ["C", 0.6667, 0.5, 0.5138], ["C", 0.8333, 0.8333, 0.5138], ["C", 0.6667, 1.0, 0.5138], ["C", 0.8333, 0.3333, 0.5138], ["C", 0.0, 0.6667, 0.5138], ["C", 0.0, 0.1667, 0.5138], ["Si", 0.1667, 0.5, 0.4737], ["Si", 0.3333, 0.8333, 0.4737], ["Si", 0.1667, 1.0, 0.4737], ["Si", 0.3333, 0.3333, 0.4737], ["Si", 0.5, 0.6667, 0.4737], ["Si", 0.5, 0.1667, 0.4737], ["Si", 0.6667, 0.5, 0.4737], ["Si", 0.8333, 0.8333, 0.4737], ["Si", 0.6667, 1.0, 0.4737], ["Si", 0.8333, 0.3333, 0.4737], ["Si", 0.0, 0.6667, 0.4737], ["Si", 0.0, 0.1667, 0.4737], ["C", 0.1667, 0.6667, 0.4604], ["C", 0.3333, 0.0, 0.4604], ["C", 0.1667, 0.1667, 0.4604], ["C", 0.3333, 0.5, 0.4604], ["C", 0.5, 0.8333, 0.4604], ["C", 0.5, 0.3333, 0.4604], ["C", 0.6667, 0.6667, 0.4604], ["C", 0.8333, 0.0, 0.4604], ["C", 0.6667, 0.1667, 0.4604], ["C", 0.8333, 0.5, 0.4604], ["C", 0.0, 0.8333, 0.4604], ["C", 0.0, 0.3333, 0.4604], ["Si", 0.1667, 0.6667, 0.4204], ["Si", 0.3333, 0.0, 0.4204], ["Si", 0.1667, 0.1667, 0.4204], ["Si", 0.3333, 0.5, 0.4204], ["Si", 0.5, 0.8333, 0.4204], ["Si", 0.5, 0.3333, 0.4204], ["Si", 0.6667, 0.6667, 0.4204], ["Si", 0.8333, 0.0, 0.4204], ["Si", 0.6667, 0.1667, 0.4204], ["Si", 0.8333, 0.5, 0.4204], ["Si", 0.0, 0.8333, 0.4204], ["Si", 0.0, 0.3333, 0.4204], ["C", 1.0, 0.5, 0.4072], ["C", 0.1667, 0.8333, 0.4072], ["C", 0.0, 0.0, 0.4072], ["C", 0.1667, 0.3333, 0.4072], ["C", 0.3333, 0.6667, 0.4072], ["C", 0.3333, 0.1667, 0.4072], ["C", 0.5, 0.5, 0.4072], ["C", 0.6667, 0.8333, 0.4072], ["C", 0.5, 1.0, 0.4072], ["C", 0.6667, 0.3333, 0.4072], ["C", 0.8333, 0.6667, 0.4072], ["C", 0.8333, 0.1667, 0.4072], ["Si", 1.0, 0.5, 0.3671], ["Si", 0.1667, 0.8333, 0.3671], ["Si", 0.0, 0.0, 0.3671], ["Si", 0.1667, 0.3333, 0.3671], ["Si", 0.3333, 0.6667, 0.3671], ["Si", 0.3333, 0.1667, 0.3671], ["Si", 0.5, 0.5, 0.3671], ["Si", 0.6667, 0.8333, 0.3671], ["Si", 0.5, 1.0, 0.3671], ["Si", 0.6667, 0.3333, 0.3671], ["Si", 0.8333, 0.6667, 0.3671], ["Si", 0.8333, 0.1667, 0.3671], ["C", 0.1667, 0.6667, 0.3537], ["C", 0.3333, 0.0, 0.3537], ["C", 0.1667, 0.1667, 0.3537], ["C", 0.3333, 0.5, 0.3537], ["C", 0.5, 0.8333, 0.3537], ["C", 0.5, 0.3333, 0.3537], ["C", 0.6667, 0.6667, 0.3537], ["C", 0.8333, 0.0, 0.3537], ["C", 0.6667, 0.1667, 0.3537], ["C", 0.8333, 0.5, 0.3537], ["C", 0.0, 0.8333, 0.3537], ["C", 0.0, 0.3333, 0.3537], ["H", 0.1667, 0.6667, 0.3311], ["H", 0.3333, 0.0, 0.3311], ["H", 0.1667, 0.1667, 0.3311], ["H", 0.3333, 0.5, 0.3311], ["H", 0.5, 0.8333, 0.3311], ["H", 0.5, 0.3333, 0.3311], ["H", 0.6667, 0.6667, 0.3311], ["H", 0.8333, 0.0, 0.3311], ["H", 0.6667, 0.1667, 0.3311], ["H", 0.8333, 0.5, 0.3311], ["H", 0.0, 0.8333, 0.3311], ["H", 0.0, 0.3333, 0.3311], ["Si", 0.0031, 0.5085, 0.9985], ["Si", 0.1675, 0.8359, 0.0019], ["Si", 0.9996, 0.9997, 0.0001], ["Si", 0.1647, 0.3333, 0.9997], ["Si", 0.3321, 0.6671, 0.0004], ["Si", 0.3329, 0.1663, 0.0014], ["Si", 0.4968, 0.4946, 0.0019], ["Si", 0.6671, 0.8314, 0.0013], ["Si", 0.4988, 1.0, 0.9993], ["Si", 0.6637, 0.3301, 0.9997], ["Si", 0.8285, 0.6653, 0.9981], ["Si", 0.8303, 0.1627, 0.9989], ["C", 0.1674, 0.6686, 0.0142], ["C", 0.3335, 0.0016, 0.0143], ["C", 0.1665, 0.1677, 0.0131], ["C", 0.3316, 0.4992, 0.0131], ["C", 0.5001, 0.8333, 0.0128], ["C", 0.4989, 0.3311, 0.0143], ["C", 0.6632, 0.6632, 0.0138], ["C", 0.8328, 0.9991, 0.0142], ["C", 0.6662, 0.1659, 0.0128], ["C", 0.8321, 0.4997, 0.0116], ["C", 0.9973, 0.8311, 0.0127], ["C", 0.9982, 0.3355, 0.0114], ["Si", 0.1665, 0.6667, 0.0536], ["Si", 0.3336, 0.0005, 0.0537], ["Si", 0.1665, 0.1667, 0.0532], ["Si", 0.3329, 0.4999, 0.0533], ["Si", 0.5001, 0.8336, 0.0531], ["Si", 0.4999, 0.3327, 0.0538], ["Si", 0.6662, 0.666, 0.0535], ["Si", 0.8331, 0.9998, 0.0535], ["Si", 0.6667, 0.1664, 0.0529], ["Si", 0.8333, 0.4999, 0.0525], ["Si", 0.9988, 0.8324, 0.053], ["Si", 0.9992, 0.3338, 0.0524], ["C", 0.1667, 0.5, 0.0665], ["C", 0.3333, 0.8333, 0.0665], ["C", 0.1667, 1.0, 0.0665], ["C", 0.3333, 0.3333, 0.0665], ["C", 0.5, 0.6667, 0.0665], ["C", 0.5, 0.1667, 0.0665], ["C", 0.6667, 0.5, 0.0665], ["C", 0.8333, 0.8333, 0.0665], ["C", 0.6667, 1.0, 0.0665], ["C", 0.8333, 0.3333, 0.0665], ["C", 0.0, 0.6667, 0.0665], ["C", 0.0, 0.1667, 0.0665], ["Si", 0.1667, 0.5, 0.1066], ["Si", 0.3333, 0.8333, 0.1066], ["Si", 0.1667, 1.0, 0.1066], ["Si", 0.3333, 0.3333, 0.1066], ["Si", 0.5, 0.6667, 0.1066], ["Si", 0.5, 0.1667, 0.1066], ["Si", 0.6667, 0.5, 0.1066], ["Si", 0.8333, 0.8333, 0.1066], ["Si", 0.6667, 1.0, 0.1066], ["Si", 0.8333, 0.3333, 0.1066], ["Si", 0.0, 0.6667, 0.1066], ["Si", 0.0, 0.1667, 0.1066], ["C", 0.1667, 0.6667, 0.12], ["C", 0.3333, 0.0, 0.12], ["C", 0.1667, 0.1667, 0.12], ["C", 0.3333, 0.5, 0.12], ["C", 0.5, 0.8333, 0.12], ["C", 0.5, 0.3333, 0.12], ["C", 0.6667, 0.6667, 0.12], ["C", 0.8333, 0.0, 0.12], ["C", 0.6667, 0.1667, 0.12], ["C", 0.8333, 0.5, 0.12], ["C", 0.0, 0.8333, 0.12], ["C", 0.0, 0.3333, 0.12], ["Si", 0.1667, 0.6667, 0.16], ["Si", 0.3333, 0.0, 0.16], ["Si", 0.1667, 0.1667, 0.16], ["Si", 0.3333, 0.5, 0.16], ["Si", 0.5, 0.8333, 0.16], ["Si", 0.5, 0.3333, 0.16], ["Si", 0.6667, 0.6667, 0.16], ["Si", 0.8333, 0.0, 0.16], ["Si", 0.6667, 0.1667, 0.16], ["Si", 0.8333, 0.5, 0.16], ["Si", 0.0, 0.8333, 0.16], ["Si", 0.0, 0.3333, 0.16], ["C", 1.0, 0.5, 0.1732], ["C", 0.1667, 0.8333, 0.1732], ["C", 0.0, 0.0, 0.1732], ["C", 0.1667, 0.3333, 0.1732], ["C", 0.3333, 0.6667, 0.1732], ["C", 0.3333, 0.1667, 0.1732], ["C", 0.5, 0.5, 0.1732], ["C", 0.6667, 0.8333, 0.1732], ["C", 0.5, 1.0, 0.1732], ["C", 0.6667, 0.3333, 0.1732], ["C", 0.8333, 0.6667, 0.1732], ["C", 0.8333, 0.1667, 0.1732], ["Si", 1.0, 0.5, 0.2133], ["Si", 0.1667, 0.8333, 0.2133], ["Si", 0.0, 0.0, 0.2133], ["Si", 0.1667, 0.3333, 0.2133], ["Si", 0.3333, 0.6667, 0.2133], ["Si", 0.3333, 0.1667, 0.2133], ["Si", 0.5, 0.5, 0.2133], ["Si", 0.6667, 0.8333, 0.2133], ["Si", 0.5, 1.0, 0.2133], ["Si", 0.6667, 0.3333, 0.2133], ["Si", 0.8333, 0.6667, 0.2133], ["Si", 0.8333, 0.1667, 0.2133], ["C", 0.1667, 0.6667, 0.2267], ["C", 0.3333, 0.0, 0.2267], ["C", 0.1667, 0.1667, 0.2267], ["C", 0.3333, 0.5, 0.2267], ["C", 0.5, 0.8333, 0.2267], ["C", 0.5, 0.3333, 0.2267], ["C", 0.6667, 0.6667, 0.2267], ["C", 0.8333, 0.0, 0.2267], ["C", 0.6667, 0.1667, 0.2267], ["C", 0.8333, 0.5, 0.2267], ["C", 0.0, 0.8333, 0.2267], ["C", 0.0, 0.3333, 0.2267], ["H", 0.1667, 0.6667, 0.2493], ["H", 0.3333, 0.0, 0.2493], ["H", 0.1667, 0.1667, 0.2493], ["H", 0.3333, 0.5, 0.2493], ["H", 0.5, 0.8333, 0.2493], ["H", 0.5, 0.3333, 0.2493], ["H", 0.6667, 0.6667, 0.2493], ["H", 0.8333, 0.0, 0.2493], ["H", 0.6667, 0.1667, 0.2493], ["H", 0.8333, 0.5, 0.2493], ["H", 0.0, 0.8333, 0.2493], ["H", 0.0, 0.3333, 0.2493], ["O", 0.5433, 0.6831, 0.9236], ["Ge", 0.9731, 0.3965, 0.9006], ["Ge", 0.7353, 0.8599, 0.6519], ["O", 0.4593, 0.798, 0.8734], ["Al", 0.6642, 0.6362, 0.8485], ["O", 0.4934, 0.5457, 0.8689], ["O", 0.9951, 0.1971, 0.7651], ["O", 0.7938, 0.3047, 0.7523], ["O", 0.9098, 0.9942, 0.6631], ["O", 0.9967, 0.4881, 0.6156], ["O", 0.2689, 0.4082, 0.7827], ["O", 0.624, 0.6814, 0.8167], ["O", 0.4324, 0.1419, 0.9196], ["Al", 0.1225, 0.2353, 0.7921], ["Al", 0.3691, 0.3573, 0.8792], ["O", 0.5352, 0.9924, 0.7165], ["Ge", 0.1232, 0.9365, 0.6375], ["O", 0.0309, 0.2436, 0.8235], ["Ge", 0.1396, 0.1598, 0.8449], ["Ge", 0.7133, 0.3651, 0.7772], ["O", 0.0033, 0.2537, 0.9121], ["Ge", 0.1889, 0.6834, 0.9467], ["O", 0.3447, 0.1666, 0.9655], ["O", 0.6845, 0.8395, 0.6163], ["O", 0.4461, 0.6251, 0.6698], ["O", 0.1559, 0.5207, 0.6625], ["O", 0.3461, 0.7271, 0.7784], ["Ge", 0.7028, 0.4507, 0.892], ["O", 0.292, 0.612, 0.7174], ["O", 0.1843, 0.1326, 0.8108], ["Al", 0.6987, 0.8362, 0.7971], ["Al", 0.8378, 0.9922, 0.9517], ["Al", 0.5143, 0.9764, 0.6795], ["O", 0.5007, 0.481, 0.9663], ["O", 0.7463, 0.0672, 0.873], ["O", 0.823, 0.1372, 0.965], ["O", 0.5206, 0.0091, 0.6144], ["O", 0.4088, 0.9983, 0.7865], ["O", 0.9241, 0.2638, 0.6649], ["Ge", 0.5854, 0.0405, 0.7924], ["Ge", 0.9167, 0.716, 0.7811], ["Al", 0.4751, 0.3284, 0.6282], ["O", 0.8033, 0.6612, 0.9641], ["O", 0.5332, 0.3256, 0.8767], ["O", 0.2157, 0.3443, 0.8608], ["Ge", 0.4903, 0.3342, 0.73], ["Ge", 0.26, 0.8314, 0.7755], ["Al", 0.1066, 0.406, 0.8431], ["O", 0.2717, 0.8241, 0.9216], ["O", 0.3467, 0.1651, 0.7197], ["O", 0.0736, 0.5039, 0.7677], ["O", 0.66, 0.9507, 0.769], ["O", 0.0977, 0.7856, 0.7935], ["O", 0.8061, 0.4765, 0.662], ["O", 0.3207, 0.3575, 0.9155], ["O", 0.4847, 0.9975, 0.9654], ["Ge", 0.5352, 0.704, 0.8889], ["Ge", 0.1242, 0.5319, 0.7004], ["O", 0.8324, 0.0702, 0.7173], ["O", 0.8063, 0.5347, 0.7942], ["Ge", 0.9402, 0.135, 0.6866], ["O", 0.8317, 0.6533, 0.6138], ["O", 0.2324, 0.8479, 0.7398], ["O", 0.1856, 0.8507, 0.6144], ["O", 0.7733, 0.5795, 0.8657], ["Ge", 0.6574, 0.9453, 0.729], ["O", 0.6041, 0.7622, 0.7239], ["Ge", 0.8427, 0.6478, 0.6502], ["Ge", 0.0642, 0.7766, 0.7233], ["Ge", 0.3332, 0.6786, 0.6524], ["Al", 0.4209, 0.1356, 0.8813], ["O", 0.6433, 0.3196, 0.9651], ["O", 0.0597, 0.9286, 0.7114], ["O", 0.9934, 0.0041, 0.9662], ["O", 0.8111, 0.3915, 0.9088], ["O", 0.1425, 0.3266, 0.6162], ["O", 0.3484, 0.8338, 0.6671], ["Ge", 0.6433, 0.3416, 0.677], ["Ge", 0.971, 0.3333, 0.7517], ["O", 0.1247, 0.2056, 0.6944], ["O", 0.2429, 0.055, 0.6632], ["O", 0.3357, 0.173, 0.6132], ["O", 0.1702, 0.3335, 0.965], ["O", 0.8383, 0.9441, 0.917], ["O", 0.3204, 0.6617, 0.9657], ["Ge", 0.1738, 0.3638, 0.9297], ["O", 0.0242, 0.5462, 0.9639], ["O", 0.0458, 0.6395, 0.7006], ["O", 0.0233, 0.9904, 0.6155], ["O", 0.6356, 0.31, 0.6144], ["O", 0.6386, 0.9277, 0.6685], ["O", 0.4941, 0.3435, 0.6642], ["O", 0.3367, 0.6631, 0.6163], ["O", 0.7206, 0.6968, 0.6641], ["Ge", 0.231, 0.5455, 0.7885], ["O", 0.4459, 0.4649, 0.7214], ["O", 0.7106, 0.7964, 0.8704], ["O", 0.1998, 0.5611, 0.8236], ["O", 0.9864, 0.0127, 0.8606], ["O", 0.4791, 0.0519, 0.8579], ["O", 0.1868, 0.8445, 0.9671], ["O", 0.499, 0.4862, 0.6137], ["Al", 0.3439, 0.9832, 0.9446], ["O", 0.6842, 0.8253, 0.9663], ["Ge", 0.8437, 0.9788, 0.8822], ["Ge", 0.499, 0.3128, 0.9458], ["Al", 0.6596, 0.1642, 0.6286], ["O", 0.6735, 0.2223, 0.8021], ["O", 0.9928, 0.4286, 0.8655], ["Ge", 0.5755, 0.9648, 0.8573], ["O", 0.1489, 0.5198, 0.9193], ["O", 0.8586, 0.8416, 0.7862], ["O", 0.8298, 0.1956, 0.6147], ["O", 0.5461, 0.3407, 0.765], ["O", 0.0122, 0.3619, 0.7149], ["O", 0.613, 0.1652, 0.6651], ["O", 0.2777, 0.1591, 0.8691], ["Al", 0.6451, 0.6435, 0.9482], ["Ge", 0.4532, 0.6172, 0.7071], ["O", 0.0133, 0.7859, 0.659], ["Ge", 0.1969, 0.0905, 0.6969], ["Ge", 0.0199, 0.3602, 0.6349], ["O", 0.6488, 0.3616, 0.7129], ["O", 0.6187, 0.4747, 0.9229], ["O", 0.9111, 0.6846, 0.7446], ["O", 0.621, 0.9447, 0.8202]]}, "definitions": "The barrier for holes is the channel's valence edge less the insulator's, and that for electrons is the insulator's conduction edge less the channel's. By our own rule, the glass's valence edge passes over one filled level for every 20 anions, which in oxides usually puts it 0.2 to 0.7 eV under the highest, and with nitrogen can put it further. Its conduction edge passes over up to as many empty levels that are spread over fewer than ten atoms.", "run_times": ["r²SCAN and HSE06 on the channel's crystal (8 atoms): 8 s on 16 vCPUs (Intel Xeon).", "melt, quench and vibrations of the glass with PET-MAD, 6 runs (114 atoms): 1,152 to 2,386 s each on 4 vCPUs (AMD EPYC, Intel Xeon).", "r²SCAN relaxation of the glass in the DFT code, 6 runs (114 atoms): 178 to 1,010 s each on 16 vCPUs (Intel Xeon).", "levels of the glass in the DFT code, once with HSE06 and twice with dielectric-dependent PBE0, 6 runs (114 atoms): 486 to 1,150 s each on 16 vCPUs (AMD EPYC, Intel Xeon).", "melt and quench of the insulator on the channel with PET-MAD, 10 runs (294 atoms): 722 to 1,691 s each on 16 vCPUs (AMD EPYC, Intel Xeon).", "r²SCAN relaxation of the stack in the DFT code, 10 runs (390 atoms): 276 to 544 s each on 16 vCPUs (Intel Xeon)."]}